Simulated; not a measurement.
{"subject": "A step of wet etching: the Si–O bond of Si(OH)₃–OC(O)CH₃, attacked in water by F⁻, with 3 further water molecules", "context": "The cluster is a free molecule that stands for one site of deposited SiO₂, with no lattice to hold it. The etchant is met in ammonium fluoride and buffered HF. Clusters and etchants are crossed systematically, so this needn't be a workable etch, and one step's rate isn't a film's etch rate.", "cluster_smiles": "CC(=O)[O:2][Si:1](O)(O)O", "etchant_smiles": "[F-:3]", "numbered_atoms": "1 is the centre, 2 leaves it, and 3 or an atom like it attacks. Protons on N, O, S and halogens are free to move, so the names are of the starting forms.", "total_charge": -1, "method": {"search": "A learned potential (OrbMol-v2), with a correction for the solvent that we fitted to DFT, searched at random for the complexes, intermediates and saddles, with protons passing directly or by way of the other molecules. It kept only paths on which the named etchant breaks the named bond, though a water may bind the centre too, and which leave the cluster's other bonds whole. So an attack by another of the molecules, on another bond or on a capping group may be faster. Most of that search ran on a quicker network that we taught to copy the potential, which then refined the lowest. All structures are closed shells, so no path by way of radicals, or of the solid's own electrons and holes, was searched.", "structures_and_vibrations": "B3LYP-D4 in PySCF, in a C-PCM continuum of water with SMD's radii (but at least 2 Å for metals), then converged the lowest candidates, followed each saddle downhill to both its ends by relaxations in short steps, and gave the vibrations, by differences of its forces. Its basis is def2-SVP on H to F, and def2-TZVP on heavier atoms without the main groups' f functions, with diffuse functions on N, chalcogens and halogens. Every structure, vibration and energy here is from DFT or beyond. ", "energies": "Final energies are single points by PySCF, in the def2-TZVPD basis with density fitting, in SMD's continuum of water at 25 °C, with SMD18's radii for Br and I and at least 2 Å for each metal. Elements past Kr have def2's scalar-relativistic core potentials, and there is no other relativity, no spin–orbit coupling and no counterpoise correction. The second continuum is C-PCM, with 1.2 times the van der Waals radii (1.32 Å for H, and at least 2.4 Å for metals) and no surface tensions. The values in a vacuum are on the same structures. There most ions with two or more negative charges don't bind their last electrons, which only the basis holds in. CCSD(T) is a composite estimate of its basis limit in a vacuum, with ωB97M-V's solvation energy added: Hartree–Fock in quadruple zeta, MP2's correlation extrapolated from triple and quadruple zeta (both by PySCF), and Psi4's DLPNO-CCSD(T) less its local MP2 in triple zeta, with its normal cut-offs, but for a tight one on pairs and looser ones on triples. The bases are jun-cc-pV(n+d)Z for H, B to F and Al to Cl, cc-pwCVnZ for the d block, and aug-cc-pwCVnZ less its highest diffuse shell for the heavier p block, with core potentials from Cu on. The d block's outer cores and the heavier p block's d shells are correlated, and other cores are frozen. On 14 small reactions of ours, the local approximation was 0.014 eV (0.6% of their mean size) from canonical CCSD(T) on average, and at most 0.04 eV (3%), and bound every complex a little too weakly.", "charges_and_bond_orders": "Charges, Wiberg's bond orders (both in intrinsic atomic orbitals) and frontier levels are ωB97M-V's in SMD. Atoms are numbered by their lines in that point's own structure, and angles are in degrees.", "free_energies": "A free energy adds to each method's energy the zero-point and thermal terms of a rigid rotor and harmonic oscillator, with Grimme's free-rotor entropy for soft modes, at 1 mol/L. Each state is the lowest arrangement that was found for it, with no symmetry number or entropy of conformers, so values are for one bond. Changes of conformer and of hydrogen bonds, the moves of protons away from an intermediate's centre or within the reactants' and products' complexes, and a metal's uptake of water are all taken to be fast.", "barriers_and_rates": "The barrier is the largest rise in free energy along the path, from the separate reactants, their complex, or any intermediate that is reached before that rise's top. B3LYP-D4, with estimated thermal terms, judges which minima off the path are so reached. But where such a minimum seemed deep enough to raise the barrier, and its way in lay within about 30 kJ/mol of that top, ωB97M-V at 25 °C settles it for all methods. Every method's barrier is along the path that is lowest by ωB97M-V, which needn't be its own lowest. Rates are Eyring's, with no tunnelling or recrossing. The continuum is that of pure water at 25 °C at every temperature, which is a rough stand-in for a hot or concentrated bath, and its own entropy is counted in the energy. Bringing molecules together costs a gas's entropy here, so a barrier from the separate reactants probably grows too fast with temperature, by roughly 15 kJ/mol in 100 K, and these rates give no reliable activation energy."}, "known_errors": "These calculations missed their check against measurements, in every method. On 31 measured rates of molecules in water, ωB97M-V's barriers are 13 kJ/mol (17%) off on average, which is over a hundredfold in rate. It orders 49 of 53 clearly different pairs of molecules' rates rightly, but its differences are about as far off as the measured ones are large. Against 19 etch rates of Si, Ge and their compounds, each taken as one site's barrier, it's 27 kJ/mol (30%) off, and orders only 16 of 21 clear pairs rightly, so it doesn't predict selectivities. Its 22 activation energies are 30 kJ/mol (51%) too low on average. No molecule tested an oxidation, fluoride's attack on Si, or any bond of Si or Ge but Si–O, and nothing tested HfO₂, ZrO₂, a low-k film or any III–V compound but AlN. For Si–O bonds, ωB97M-V's barriers are 13 kJ/mol (19%) too high on average for four methylsiloxanes with H₃O⁺ and OH⁻, but 30 (30%) too low against six etch rates of silica. In our own tests, three new searches in place of the one, with an earlier and less thorough way of following them up, moved 102 barriers by 4 kJ/mol (6%) on average, 13 of them by over 10, and by at most 26. Converging and vibrating the structures again in a triple-zeta basis on every atom moved 21 smaller cases' barriers by 1.2 kJ/mol (1.4%) on average, and by at most 4. The forces leave out the grid's response. Adding it, on a finer grid, moved 34 structures' free energies by 0.3 kJ/mol on average (0.4% of a typical barrier), and by at most 3.", "separate_reactants": {"about": "The zero of every level is the cluster alone at 1 mol/L, and the etchant together with its waters at 1 mol/L, each in the continuum.", "cluster": {"centre": "Si5", "centre's_charge": 1.97, "centre's_neighbours": [{"atoms": "Si5–O4", "group": "O(C), which leaves", "length_ang": 1.675, "bond_order": 0.62, "charge": -0.71, "hydrogen_bonds_accepted": 0}, {"atoms": "Si5–O6", "group": "OH", "length_ang": 1.623, "bond_order": 0.77, "charge": -0.91, "hydrogen_bonds_accepted": 0, "angle_from_the_leaving_atom": 105}, {"atoms": "Si5–O7", "group": "OH", "length_ang": 1.622, "bond_order": 0.77, "charge": -0.91, "hydrogen_bonds_accepted": 0, "angle_from_the_leaving_atom": 107}, {"atoms": "Si5–O8", "group": "OH", "length_ang": 1.627, "bond_order": 0.77, "charge": -0.91, "hydrogen_bonds_accepted": 0, "angle_from_the_leaving_atom": 111}], "highest_filled_eV": -10.875, "lowest_empty_eV": 0.649}, "etchant_with_its_waters": {"molecules": "F⁻ + 3 H₂O", "highest_filled_eV": -11.043, "imaginary_modes_counted_as_real_per_cm": ["44i"]}}, "mechanism": "associative: the centre takes a new group, and the bond breaks afterwards", "lowest_path_found": [{"point": "the reactants' complex", "molecules": "SiC₂H₆O₅ + F⁻ + 3 H₂O", "free_energy_at_25_C_kJ_per_mol": {"ωB97M-V": 7.6, "PBE0-D3(BJ)": 1.8, "r²SCAN-D4": -3.8, "LC-ωPBE-D3(BJ)": 11.0, "CCSD(T)": 11.7, "ωB97M-V in C-PCM": -0.7}, "energy_without_thermal_terms_by_ωB97M-V_kJ_per_mol": -67.7, "centre": "Si5", "centre's_charge": 1.92, "centre's_neighbours": [{"atoms": "Si5–O4", "group": "O(C), which leaves", "length_ang": 1.69, "bond_order": 0.6, "charge": -0.7, "hydrogen_bonds_accepted": 0}, {"atoms": "Si5–O6", "group": "OH", "length_ang": 1.624, "bond_order": 0.78, "charge": -0.94, "hydrogen_bonds_accepted": 0, "angle_from_the_leaving_atom": 100}, {"atoms": "Si5–O7", "group": "OH", "length_ang": 1.618, "bond_order": 0.8, "charge": -0.96, "hydrogen_bonds_accepted": 0, "angle_from_the_leaving_atom": 108}, {"atoms": "Si5–O8", "group": "OH", "length_ang": 1.625, "bond_order": 0.78, "charge": -0.94, "hydrogen_bonds_accepted": 0, "angle_from_the_leaving_atom": 111}]}, {"point": "saddle 1", "what": "Between the two ends of its descents, Si5–F9 forms.", "unstable_mode_per_cm": "164i", "that_mode_mostly_changes": ["Si5–F9"], "free_energy_at_25_C_kJ_per_mol": {"ωB97M-V": 26.3, "PBE0-D3(BJ)": 32.2, "r²SCAN-D4": 21.9, "LC-ωPBE-D3(BJ)": 35.7, "CCSD(T)": 31.0, "ωB97M-V in C-PCM": 23.5}, "energy_without_thermal_terms_by_ωB97M-V_kJ_per_mol": -51.1, "centre": "Si5", "centre's_charge": 1.9, "centre's_neighbours": [{"atoms": "Si5–O4", "group": "O(C), which leaves", "length_ang": 1.712, "bond_order": 0.56, "charge": -0.68, "hydrogen_bonds_accepted": 0}, {"atoms": "Si5–O6", "group": "OH", "length_ang": 1.629, "bond_order": 0.78, "charge": -0.92, "hydrogen_bonds_accepted": 0, "angle_from_the_leaving_atom": 97}, {"atoms": "Si5–O7", "group": "OH", "length_ang": 1.642, "bond_order": 0.74, "charge": -0.91, "hydrogen_bonds_accepted": 0, "angle_from_the_leaving_atom": 99}, {"atoms": "Si5–O8", "group": "OH", "length_ang": 1.642, "bond_order": 0.74, "charge": -0.91, "hydrogen_bonds_accepted": 0, "angle_from_the_leaving_atom": 99}, {"atoms": "Si5–F9", "group": "F", "length_ang": 2.342, "bond_order": 0.17, "charge": -0.68, "hydrogen_bonds_accepted": 2, "angle_from_the_leaving_atom": 176}]}, {"point": "intermediate 1", "what": "an adduct", "molecules": "SiC₂H₆O₅F⁻ + 3 H₂O", "free_energy_at_25_C_kJ_per_mol": {"ωB97M-V": -8.2, "PBE0-D3(BJ)": -7.7, "r²SCAN-D4": -14.4, "LC-ωPBE-D3(BJ)": -0.2, "CCSD(T)": -9.0, "ωB97M-V in C-PCM": -13.2}, "energy_without_thermal_terms_by_ωB97M-V_kJ_per_mol": -92.0, "centre": "Si5", "centre's_charge": 1.91, "centre's_neighbours": [{"atoms": "Si5–O4", "group": "O(C), which leaves", "length_ang": 1.941, "bond_order": 0.39, "charge": -0.66, "hydrogen_bonds_accepted": 0}, {"atoms": "Si5–O6", "group": "OH", "length_ang": 1.677, "bond_order": 0.68, "charge": -0.9, "hydrogen_bonds_accepted": 1, "angle_from_the_leaving_atom": 87}, {"atoms": "Si5–O7", "group": "OH", "length_ang": 1.663, "bond_order": 0.72, "charge": -0.92, "hydrogen_bonds_accepted": 0, "angle_from_the_leaving_atom": 86}, {"atoms": "Si5–O8", "group": "OH", "length_ang": 1.664, "bond_order": 0.7, "charge": -0.91, "hydrogen_bonds_accepted": 1, "angle_from_the_leaving_atom": 92}, {"atoms": "Si5–F9", "group": "F", "length_ang": 1.679, "bond_order": 0.51, "charge": -0.65, "hydrogen_bonds_accepted": 0, "angle_from_the_leaving_atom": 176}]}, {"point": "saddle 2", "what": "Between the two ends of its descents, Si5–O4 breaks.", "unstable_mode_per_cm": "141i", "that_mode_mostly_changes": ["O4–Si5"], "free_energy_at_25_C_kJ_per_mol": {"ωB97M-V": -3.4, "PBE0-D3(BJ)": -3.5, "r²SCAN-D4": -10.3, "LC-ωPBE-D3(BJ)": 6.2, "CCSD(T)": -2.9, "ωB97M-V in C-PCM": -9.0}, "energy_without_thermal_terms_by_ωB97M-V_kJ_per_mol": -85.6, "centre": "Si5", "centre's_charge": 1.94, "centre's_neighbours": [{"atoms": "Si5–O4", "group": "O(C), which leaves", "length_ang": 2.253, "bond_order": 0.24, "charge": -0.67, "hydrogen_bonds_accepted": 0}, {"atoms": "Si5–O6", "group": "OH", "length_ang": 1.657, "bond_order": 0.71, "charge": -0.9, "hydrogen_bonds_accepted": 1, "angle_from_the_leaving_atom": 82}, {"atoms": "Si5–O7", "group": "OH", "length_ang": 1.645, "bond_order": 0.74, "charge": -0.91, "hydrogen_bonds_accepted": 0, "angle_from_the_leaving_atom": 82}, {"atoms": "Si5–O8", "group": "OH", "length_ang": 1.641, "bond_order": 0.74, "charge": -0.91, "hydrogen_bonds_accepted": 1, "angle_from_the_leaving_atom": 87}, {"atoms": "Si5–F9", "group": "F", "length_ang": 1.644, "bond_order": 0.56, "charge": -0.62, "hydrogen_bonds_accepted": 0, "angle_from_the_leaving_atom": 176}]}, {"point": "the products' complex", "molecules": "SiH₃O₃F + C₂H₃O₂⁻ + 3 H₂O", "free_energy_at_25_C_kJ_per_mol": {"ωB97M-V": -20.9, "PBE0-D3(BJ)": -30.1, "r²SCAN-D4": -35.6, "LC-ωPBE-D3(BJ)": -14.5, "CCSD(T)": -21.1, "ωB97M-V in C-PCM": -29.1}, "energy_without_thermal_terms_by_ωB97M-V_kJ_per_mol": -99.7, "centre": "Si5", "centre's_charge": 1.99, "centre's_neighbours": [{"atoms": "Si5–O4", "group": "O(C), which leaves", "length_ang": 3.588, "bond_order": 0, "charge": -0.69, "hydrogen_bonds_accepted": 2}, {"atoms": "Si5–O6", "group": "OH", "length_ang": 1.621, "bond_order": 0.79, "charge": -0.95, "hydrogen_bonds_accepted": 0}, {"atoms": "Si5–O7", "group": "OH", "length_ang": 1.62, "bond_order": 0.79, "charge": -0.96, "hydrogen_bonds_accepted": 0}, {"atoms": "Si5–O8", "group": "OH", "length_ang": 1.628, "bond_order": 0.76, "charge": -0.94, "hydrogen_bonds_accepted": 1}, {"atoms": "Si5–F9", "group": "F", "length_ang": 1.616, "bond_order": 0.61, "charge": -0.6, "hydrogen_bonds_accepted": 0}]}], "barrier": {"at_25_C_kJ_per_mol": {"ωB97M-V": 26.3, "PBE0-D3(BJ)": 32.2, "r²SCAN-D4": 25.7, "LC-ωPBE-D3(BJ)": 35.7, "CCSD(T)": 31.0, "ωB97M-V in C-PCM": 24.2}, "range_over_the_methods_kJ_per_mol": 11.5, "that_range_as_percent_of_ωB97M-V's_barrier": 44, "by_ωB97M-V_it_runs": "from the separate reactants to saddle 1", "its_parts_by_ωB97M-V_kJ_per_mol": {"energy_in_a_vacuum": -113.6, "the_continuum": 62.6, "zero_point_energy": 16.0, "thermal_enthalpy": -4.9, "minus_T_times_entropy": 66.2}, "the_same_rise_by_the_structures'_B3LYP-D4_kJ_per_mol": 34.1}, "rates": [{"celsius": 25, "barrier_by_ωB97M-V_kJ_per_mol": 26.3, "log10_of_the_rate_per_second_with_1_mol_per_L_of_etchant": {"ωB97M-V": 8.2, "PBE0-D3(BJ)": 7.2, "r²SCAN-D4": 8.3, "LC-ωPBE-D3(BJ)": 6.5, "CCSD(T)": 7.4, "ωB97M-V in C-PCM": 8.6}, "log10_of_the_dilute_rate_constant_from_the_separate_reactants_by_ωB97M-V_L_per_mol_s": 8.2}, {"celsius": 80, "barrier_by_ωB97M-V_kJ_per_mol": 38.1, "log10_of_the_rate_per_second_with_1_mol_per_L_of_etchant": {"ωB97M-V": 7.2, "PBE0-D3(BJ)": 6.4, "r²SCAN-D4": 7.9, "LC-ωPBE-D3(BJ)": 5.8, "CCSD(T)": 6.5, "ωB97M-V in C-PCM": 7.6}}], "net_reaction": {"about": "That bond's reaction with the neutral reagent, between separate molecules in the continuum with no explicit water, each at 1 mol/L but for water, which is pure. Against eight measured equilibria, ωB97M-V's net reactions are 28 kJ/mol (109%) too favourable for the four in which HF replaces a borate's OH, and 6 (47%) off on average for the rest. Against the NBS tables (Wagman et al., J. Phys. Chem. Ref. Data 11, Suppl. 2, 1982), ωB97M-V in SMD hydrates a lone HF 14 kJ/mol (43%) too weakly, and a water 4 kJ/mol (16%) too strongly, which by itself makes the side with HF too high.", "smiles": "CC(=O)O[Si](O)(O)O + F >> CC(=O)O + O[Si](O)(O)F", "free_energy_at_25_C_kJ_per_mol": {"ωB97M-V": -57.5, "PBE0-D3(BJ)": -57.8, "r²SCAN-D4": -60.9, "LC-ωPBE-D3(BJ)": -57.1, "CCSD(T)": -57.7, "ωB97M-V in C-PCM": -55.1}, "energy_without_thermal_terms_by_ωB97M-V_kJ_per_mol": -50.1}, "starts_in_the_search": 8954, "series": ["Si(OH)₃ bound to a precursor's leftover group, in which what changes is the group that leaves", "Si(OH)₃–OC(O)CH₃ with each etchant"], "structures_ang": {"the separate cluster": ["C -2.534 -0.307 -0.201", "C -1.200 0.358 -0.082", "O -1.012 1.557 0.022", "O -0.172 -0.512 -0.095", "Si 1.450 -0.107 0.027", "O 1.809 0.582 -1.398", "O 2.284 -1.489 0.184", "O 1.727 0.811 1.341", "H -3.338 0.437 -0.191", "H -2.565 -0.892 -1.133", "H -2.659 -1.015 0.633", "H 2.705 0.912 -1.568", "H 2.269 -1.978 1.021", "H 1.236 1.642 1.439"], "the reactants' complex": ["C 0.591 3.726 -2.165", "C 0.765 2.449 -1.401", "O 1.836 2.005 -1.019", "O -0.390 1.815 -1.167", "Si -0.579 0.353 -0.339", "O -2.177 0.125 -0.523", "O -0.121 0.587 1.195", "O 0.250 -0.832 -1.080", "F 1.135 -1.280 2.315", "O 2.498 -1.617 0.140", "O -0.690 -3.075 1.838", "O -3.005 -1.952 0.949", "H 1.559 4.208 -2.340", "H -0.072 4.398 -1.599", "H 0.095 3.510 -3.124", "H -2.558 -0.632 0.004", "H -2.168 -2.364 1.294", "H 0.389 -0.144 1.681", "H 2.089 -1.505 1.045", "H 3.206 -0.957 0.094", "H -0.327 -3.647 1.145", "H 0.027 -2.405 2.024", "H 1.136 -1.101 -0.709", "H -3.488 -1.665 1.739"], "saddle 1": ["C -0.426 3.357 -2.220", "C -0.585 2.224 -1.249", "O -1.520 2.131 -0.461", "O 0.389 1.329 -1.324", "Si 0.589 -0.094 -0.392", "O 1.982 -0.586 -1.080", "O 0.694 0.588 1.098", "O -0.781 -0.886 -0.831", "F 0.734 -2.007 0.952", "O 2.950 -2.914 0.038", "O -1.415 -1.843 2.455", "O -2.687 0.545 1.651", "H -1.255 4.069 -2.129", "H -0.382 2.955 -3.244", "H 0.532 3.866 -2.028", "H 2.406 -1.418 -0.763", "H -2.168 0.958 0.935", "H 0.815 -0.068 1.802", "H 2.080 -2.756 0.497", "H 2.811 -3.695 -0.518", "H -0.575 -1.956 1.938", "H -1.135 -1.775 3.380", "H -0.859 -1.756 -0.409", "H -2.193 -0.268 1.902"], "intermediate 1": ["C -0.158 2.480 2.306", "C -0.347 1.623 1.083", "O 0.159 1.942 -0.015", "O -1.036 0.545 1.256", "Si -1.453 -0.942 0.079", "O -0.247 -1.800 0.866", "O -2.988 -0.875 0.717", "O -1.042 -0.056 -1.268", "F -1.853 -2.281 -0.850", "O 0.418 -1.409 -3.156", "O 1.951 -2.109 -0.913", "O 2.687 0.589 -0.541", "H -1.105 2.574 2.856", "H 0.233 3.469 2.038", "H 0.562 1.976 2.972", "H 0.178 -1.315 1.588", "H -3.117 -0.160 1.356", "H -0.566 0.781 -1.042", "H 0.880 -0.754 -3.701", "H -0.151 -0.878 -2.545", "H 1.214 -2.123 -0.264", "H 1.497 -1.957 -1.773", "H 1.834 1.038 -0.391", "H 2.450 -0.359 -0.658"], "saddle 2": ["C -0.031 2.533 2.264", "C -0.362 1.602 1.122", "O 0.073 1.868 -0.037", "O -1.044 0.559 1.381", "Si -1.572 -1.115 -0.032", "O -0.394 -1.906 0.823", "O -3.051 -0.902 0.656", "O -1.087 -0.127 -1.250", "F -1.997 -2.398 -0.967", "O 0.518 -1.339 -3.145", "O 1.961 -2.068 -0.852", "O 2.646 0.648 -0.455", "H -0.762 2.442 3.079", "H 0.032 3.573 1.915", "H 0.960 2.247 2.655", "H -0.022 -1.385 1.551", "H -3.092 -0.169 1.288", "H -0.614 0.700 -0.936", "H 0.988 -0.650 -3.639", "H -0.098 -0.848 -2.550", "H 1.202 -2.139 -0.238", "H 1.538 -1.903 -1.726", "H 1.780 1.084 -0.334", "H 2.428 -0.305 -0.570"], "the products' complex": ["C 1.315 3.439 0.234", "C 0.529 2.215 -0.186", "O 0.729 1.720 -1.332", "O -0.296 1.731 0.655", "Si -1.767 -0.887 -1.309", "O -1.955 -2.391 -0.735", "O -2.249 0.276 -0.288", "O -0.248 -0.616 -1.826", "F -2.753 -0.848 -2.589", "O -1.229 -2.607 1.824", "O 1.806 -1.892 -0.468", "O 0.693 -0.688 1.776", "H 1.974 3.163 1.074", "H 0.627 4.215 0.602", "H 1.924 3.836 -0.588", "H -1.686 -2.547 0.216", "H -1.515 0.856 0.092", "H 0.123 0.322 -1.660", "H -0.532 -1.900 1.884", "H -0.768 -3.433 2.038", "H 1.114 -1.511 -1.056", "H 2.643 -1.539 -0.805", "H 0.327 0.155 1.432", "H 1.191 -1.069 1.015"]}, "run_times": ["search by a learned potential (OrbMol-v2) plus a model of solvation (24 atoms): 820 s on 32 vCPUs (AMD EPYC).", "convergence of saddles, with the descents to their ends, by B3LYP-D4 in C-PCM water, in PySCF, 2 runs (24 atoms): 429 to 482 s each on 8 vCPUs (AMD EPYC).", "relaxation of the lowest candidates by B3LYP-D4 in C-PCM water, in PySCF, 3 runs (24 atoms): 311 to 472 s each on 8 vCPUs (AMD EPYC).", "vibrations by B3LYP-D4 in C-PCM water, in PySCF, 6 runs (14 to 24 atoms): 160 to 761 s each on 16 vCPUs (AMD EPYC, Intel Xeon).", "search by a learned potential (OrbMol-v2) plus a model of solvation, 2 runs (10 to 14 atoms): 91 to 170 s each on 16 vCPUs (AMD EPYC, Intel Xeon).", "relaxation of the lowest candidates by B3LYP-D4 in C-PCM water, in PySCF, 5 runs (2 to 14 atoms): 12 to 159 s each on 4 vCPUs (AMD EPYC, Intel Xeon).", "vibrations by B3LYP-D4 in C-PCM water, in PySCF, 4 runs (2 to 10 atoms): 7 to 75 s each on 4 vCPUs (AMD EPYC, Intel Xeon).", "search by a learned potential (OrbMol-v2) plus a model of solvation, 3 runs (2 to 8 atoms): 11 to 142 s each on 4 vCPUs (AMD EPYC).", "def2-TZVPD single points in PySCF, in four functionals in SMD water, and in ωB97M-V also in C-PCM and a vacuum, 10 runs (2 to 24 atoms): 11 to 844 s each on 4 vCPUs (AMD EPYC, Intel Xeon)."]}